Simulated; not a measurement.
{"formula": "LuAuGe", "space_group": "P6_3mc", "property": "orbital make-up of the electronic states", "method": {"name": "r²SCAN, with Löwdin's projections of the states", "program": "our DFT code", "known_error": "In our tests on 61 crystals, our DFT code and VASP agreed within 0.05 eV on a centre and 1 point on a share nine times in ten, but another choice of orbitals often changes a share by 10 to 60% of itself, and typically moves a centre by 0.1 eV, or by 0.3 for an early metal's d and 0.7 for a metal's p."}, "notes": ["Our DFT code projects the states on free atoms' orbitals, made orthogonal by Löwdin's method, and our own script averages over energy, so counts and shares are approximate.", "A shell's centre is the mean energy of the middle 80% of its filled states, over all its element's atoms, and its marks are the means around their 10% and 90% points. Its count includes its share of the bonds, so a formally empty shell has one too.", "Energies are from the Fermi level, and states are counted down to −12 eV, or −17 for Lu 5d, Ge 4s and Ge 4p. A shell may have gaps between its marks, so its centre is a mean and needn't be a level. Weight in a distant band can pull a mark far out, and the centre too.", "Densities of states are of both spins, and are converged to about 5%, except beside narrow peaks and in dips. Those at the Fermi level are averaged over about 0.1 eV, so beside a steep edge they take in its tail.", "The rest of the states lies in shells that aren't named, such as most elements' outer s, or in no orbital, as between the atoms. Most metals' empty p shells aren't projected on, so their neighbours' counts and shares take in part of that weight.", "The d shell of Lu is wide enough to take in part of the neighbours' states, so its weight in the filled states and at the Fermi level can be too high.", "r²SCAN puts Lu's filled 4f levels too high, so their centre is too shallow.", "These states are calculated without spin–orbit coupling, which would split Au 5d and Lu 4f."], "values": {"filled_shells": {"Lu 5d": {"electrons_per_atom": 2.2, "centre_eV": -4.06, "lower_mark_eV": -9.2, "upper_mark_eV": -1.4}, "Lu 4f": {"electrons_per_atom": 14.0, "centre_eV": -6.12, "lower_mark_eV": -6.3, "upper_mark_eV": -6.0}, "Au 5d": {"electrons_per_atom": 9.5, "centre_eV": -6.21, "lower_mark_eV": -7.1, "upper_mark_eV": -4.6}, "Ge 4s": {"electrons_per_atom": 1.4, "centre_eV": -9.83, "lower_mark_eV": -11.3, "upper_mark_eV": -4.2}, "Ge 4p": {"electrons_per_atom": 3.2, "centre_eV": -3.99, "lower_mark_eV": -7.2, "upper_mark_eV": -1.7}}, "states_at_the_fermi_level_per_eV_per_atom": 0.11, "mean_states_per_eV_per_atom_in_ranges_from_the_fermi_level": {"−1.5 to 0 eV": 0.13, "−0.3 to 0 eV": 0.037, "0 to 0.3 eV": 0.44, "0 to 1.5 eV": 0.55}, "shares_at_the_fermi_level_percent": {"Lu 5d": 55, "Ge 4p": 16, "Au 5d": 11, "Ge 4s": 3, "the rest": 15}, "states_at_the_fermi_level_per_eV_per_atom_of_its_element": {"Lu 5d": 0.18, "Lu 4f": 0.0, "Au 5d": 0.036, "Ge 4s": 0.009, "Ge 4p": 0.05}}, "structure": {"cell": {"a": 4.394, "c": 7.151}, "sites": [["Lu", "2a", 0, 0, 0], ["Au", "2b", "1/3", "2/3", 0.2015], ["Ge", "2b", "1/3", "2/3", 0.7957]], "relaxed_in": "r²SCAN", "starting_structure": "a measured one from the Crystallography Open Database"}, "ground_state": {"method": "r²SCAN", "program": "our DFT code", "energy_above_hull_meV_per_atom": 0, "magnetic_order": "none"}, "notes_on_the_results": {"notes": ["Within 1.5 eV of the Fermi level the density of states, per eV and atom and averaged over about 0.1 eV, is highest (1.11) at +0.65 eV. It stays above half of that from +0.43 to +0.93 eV. Within 1.5 eV of the Fermi level it is lowest (0.031) at −0.20 eV."]}, "run_times": {"this_property": ["Our DFT code, r²SCAN single point with density of states (6 atoms, 405 k-points, 2,601-point k-mesh for the density of states): 46 s on 4 vCPUs (AMD EPYC)."]}}